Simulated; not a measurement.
{"formula": "Rb3Pb2NiF9", "space_group": "P-3m1", "property": "electric field gradients and quadrupole couplings", "method": {"name": "r²SCAN+U (U = 2.4 eV on Ni)", "program": "our DFT code", "known_error": "In our tests on 74 crystals, none a known magnet or with a U, 83 quadrupole couplings lay typically 10% from the measured ones, but small ones can be far off, and in four salts with nearly degenerate d orbitals Fe's Mössbauer splittings were mostly 1.6 to 3 times too large."}, "notes": ["The gradients are for atoms at rest. Vzz is the tensor's principal value of largest size. A coupling is the size of eQVzz/h, for the isotope's tabulated quadrupole moment Q (Stone, IAEA, INDC(NDS)-0833, 2021). A site's number counts its element's sites in the structure's order.", "Spin–orbit coupling is left out, which can move the gradients at and beside Pb. In our tests it moved some heavy elements' by next to nothing, and Bi's in Bi₂Se₃ by over half.", "The gradient at Ni is less sure than the known error says. In our repeats of gradients over 0.3 × 10²¹ V/m² that passed our other checks, our DFT code's and VASP's sizes differed by over a quarter at 17 of 48 sites of Ni and 12 of 44 of Ir, against 4% of all others.", "We haven't compared a gradient at Pb with measurement, so the known error doesn't cover it.", "The gradients are those of the magnetic state, whose order, uneven filling of the orbitals or slight distortion can give a site a gradient or an asymmetry that the structure's symmetry forbids. Where it makes a site's atoms differ, the largest is given. An NQR line leaves out the hyperfine field of that order, which would split it.", "The remaining notes are on the crystal's structure and ground state.", "In our tests on five chlorides and bromides, the gap in r²SCAN with a U was up to 1.5 eV too narrow. We have tested no fluoride, whose gap may be several eV too narrow.", "With spin–orbit coupling a gap in r²SCAN+U is usually too narrow, so it needn't be nearer the real one than the gap without.", "r²SCAN+U can choose the wrong magnetic order, or give one to a crystal that really has none."], "caution": "The crystal's structure or ground state is in some doubt; see the notes after the results.", "structure": {"cell": {"a": 6.408, "c": 7.836}, "sites": [["Rb", "1a", 0, 0, 0], ["Rb", "2d", "1/3", "2/3", 0.3377], ["Pb", "2d", "1/3", "2/3", 0.8101], ["Ni", "1b", 0, 0, 0.5], ["F", "3e", 0.5, 0, 0], ["F", "6i", 0.1478, 0.8522, 0.6488]], "relaxed_in": "r²SCAN+U (U = 2.4 eV on Ni)", "starting_structure": "a calculated one from the Alexandria database"}, "values": {"sites": {"Rb1": {"Vzz_1e21_V_per_m2": -2.03, "asymmetry": 0.0, "Vzz_axis": "along c", "isotope": "87Rb", "quadrupole_coupling_size_MHz": 6.54, "highest_NQR_line_MHz": 3.27}, "Rb2": {"Vzz_1e21_V_per_m2": 1.08, "asymmetry": 0.0, "Vzz_axis": "along c", "isotope": "87Rb", "quadrupole_coupling_size_MHz": 3.5, "highest_NQR_line_MHz": 1.75}, "Pb": {"Vzz_1e21_V_per_m2": -1.51, "asymmetry": 0.03}, "Ni": {"Vzz_1e21_V_per_m2": -0.007, "asymmetry": 0.12, "isotope": "61Ni", "quadrupole_coupling_size_MHz": 0.027, "highest_NQR_line_MHz": 0.013}, "F1": {"Vzz_1e21_V_per_m2": 4.44, "asymmetry": 0.01}, "F2": {"Vzz_1e21_V_per_m2": 6.45, "asymmetry": 0.01}}}, "ground_state": {"method": "r²SCAN+U", "program": "our DFT code", "energy_above_hull_meV_per_atom": 42, "magnetic_order": "antiferromagnetic"}, "notes_on_the_results": {"notes": ["The remaining notes are on the crystal's structure and ground state.", "The ground state's band edges weren't searched for again with spin–orbit coupling, so its gap with that may be too wide."]}, "run_times": {"this_property": ["Our DFT code, r²SCAN+U single point with electric field gradients (30 atoms, 72 k-points, spin-polarised): 75 s on 16 vCPUs (Intel Xeon)."]}}